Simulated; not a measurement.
{"formula": "Cd3As2", "space_group": "I4_1/acd", "property": "relaxed structure and ground state", "method": {"name": "r²SCAN", "program": "dft", "in_general": "The crystal is relaxed with density functional theory in a plane-wave PAW code, using r²SCAN, a meta-GGA functional, with spin. DFT starts from a learned potential's guess (PET-MAD or PET-OMat) where that lies near the starting structure, and from the starting structure too where the guess goes far. A few collinear magnetic orders are tried wherever a moment survives, and the relaxation keeps the starting symmetry unless such an order lowers it. All this is at 0 K, for perfectly ordered crystals, without zero-point energy, spin–orbit coupling, a Hubbard U or long-range dispersion forces."}, "values": {"volume_Å3_per_atom": 25.95, "density_g_per_cm3": 6.23, "formation_energy_eV_per_atom": -0.182, "cohesive_energy_eV_per_atom": 1.97, "band_gap_eV": 0.0, "magnetic_order": "none"}, "structure": {"origin_choice": 2, "cell": {"a": 12.727, "c": 25.637}, "sites": [["Cd", "32g", 0.1066, 0.1397, 0.3223], ["Cd", "32g", 0.1189, 0.1048, 0.0627], ["Cd", "32g", 0.1194, 0.1094, 0.6973], ["As", "16d", 0, 0.25, 0.2496], ["As", "16e", 0.2392, 0, 0.25], ["As", "32g", 0.0076, 0.0034, 0.6269]], "relaxed_in": "r²SCAN", "starting_structure": "a measured one from the Crystallography Open Database", "before_relaxation": {"space_group": "I4_1/acd", "origin_choice": 2, "cell": {"a": 12.633, "c": 25.427}, "sites": [["Cd", "32g", 0.1078, 0.1383, 0.3225], ["Cd", "32g", 0.1188, 0.1061, 0.0625], ["Cd", "32g", 0.1196, 0.1105, 0.6975], ["As", "16d", 0, 0.25, 0.2507], ["As", "16e", 0.2392, 0, 0.25], ["As", "32g", 0.0079, 0.004, 0.6268]]}}, "measured": ["Measured at 100 K: a = 12.633 Å and c = 25.427 Å (Ali et al., Inorganic Chemistry, 2014; COD 4337945). The relaxed volume is 2.3% larger. In the measured cell, the relaxed fractional coordinates put every atom within 0.03 Å of its measured place."], "notes_on_the_results": {"notes": ["Relaxed Cd₃As₂: space group I4_1/acd, 80 atoms in the primitive cell, 25.95 Å³ per atom, 6.23 g/cm³", "Neighbours: Cd1 has 4 As (3 at 2.67 to 2.70 and 1 at 3.07 Å) [CdAs₄ tetrahedron, uneven bonds, angles 99 to 117°]. Cd2 has 4 As at 2.61 to 2.97 Å and 3 Cd (1 at 3.23, 1 at 3.33 and 1 at 3.39 Å) [CdAs₄ tetrahedron, uneven bonds, angles 99 to 123°]. Cd3 has 4 As at 2.65 to 3.02 Å and 2 Cd at 3.33 and 3.39 Å [CdAs₄ tetrahedron, uneven bonds, angles 98 to 119°]. As1 has 6 Cd (4 at 2.70 and 2 at 2.87 Å). As2 has 6 Cd (2 at 2.61, 2 at 2.65 and 2 at 3.07 Å). As3 has 6 Cd at 2.64 to 3.02 Å.", "Formation energy: −0.182 eV per atom, from hcp Cd (space group P6_3/mmc) and black As (space group Cmce, not its usual form).", "Magnetism: no moments. No lower state came from starting with parallel spins.", "Band gap (r²SCAN): none, or under 0.05 eV, as the valence and conduction bands touch or nearly do. They are at most 0.01 eV apart, and the search goes no further. The density of states at the Fermi level, averaged over about 0.1 eV, is under 0.02 per eV per atom."]}, "run_times": {"this_calculation": ["The learned potential PET-MAD, first guess at the structure, which DFT may not use (80 atoms): 16 s on 4 vCPUs (AMD EPYC).", "r²SCAN single point, 5 runs (80 atoms): from 58 s (16 k-points, spin-polarised, light settings) to 2.0 min (75 k-points) on 16 vCPUs, summing to 7.0 min.", "r²SCAN relaxation (80 atoms, 3×3×3 k-mesh, 5 steps): 4.0 min on 16 vCPUs (Intel Xeon).", "r²SCAN single point with band energies, 2 runs (80 atoms, 3×3×3 k-mesh): 54 s (bands at 3 k-points) and 3.5 min (bands at 40 k-points) on 16 vCPUs (AMD EPYC).", "Together these used 4.1 vCPU-hours."]}}